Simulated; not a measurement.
{"formula": "Na2UHfN4", "space_group": "P2/m", "property": "effective masses", "method": {"name": "r²SCAN without spin–orbit coupling or phonons, as the bare bands' conductivity masses, averaged over each edge's carriers at 300 K", "program": "The DFT code and BoltzTraP2 26.3.1", "known_error": "We have no test on f bands, whose masses depend strongly on the functional."}, "notes": ["A carrier's mass is the harmonic mean over directions.", "The distance to the next band is the least at one k-point, among the states within 0.1 eV of the edge.", "In reality an actinide's 5f bands are much changed by spin–orbit coupling and by correlation, which are left out, so the figures for any edge that is made of them are only a rough guide.", "Coordinates of k are in the reciprocal axes of the conventional cell.", "The remaining notes are on the crystal's structure and ground state.", "In our tests against measurement, r²SCAN bound U₂N₃ too strongly, by 0.12 to 0.15 eV per atom, though it had UN's formation energy right.", "With spin–orbit coupling a gap in r²SCAN is usually too narrow, so it needn't be nearer the real one than the gap without."], "caution": "Some of these results are doubtful; see the notes after them.", "values": {"electron_mass_mₑ": 2.6, "electron_masses_by_direction_mₑ": {"along b": 1.4, "at 12° from a": 2.9, "at 12° from the normal to the ab plane": 9.4}, "electron_density_of_states_mass_mₑ": 2.7, "effective_density_of_conduction_states_at_300_K_per_cm3": 1.1e+20, "conduction_bottom_at": "zone-boundary point k = (0.5, 0, −0.5)", "distance_to_the_next_conduction_band_eV": 0.45, "hole_mass_mₑ": 1.1, "hole_masses_by_direction_mₑ": {"at 5° from a": 0.77, "along b": 0.93, "at 5° from the normal to the ab plane": 3.7}, "hole_density_of_states_mass_mₑ": 1.4, "effective_density_of_valence_states_at_300_K_per_cm3": 4e+19, "valence_top_at": "zone-boundary point k = (0.5, 0.5, 0)", "distance_to_the_next_valence_band_eV": 0.54}, "structure": {"cell": {"a": 5.713, "b": 3.413, "c": 5.925, "beta": 108.05}, "sites": [["Na", "1a", 0, 0, 0], ["Na", "1e", 0.5, 0.5, 0], ["U", "1f", 0, 0.5, 0.5], ["Hf", "1g", 0.5, 0, 0.5], ["N", "2m", 0.2256, 0, 0.6891], ["N", "2n", 0.2645, 0.5, 0.3129]], "relaxed_in": "r²SCAN", "starting_structure": "a calculated one from the Alexandria database"}, "ground_state": {"method": "r²SCAN", "program": "dft", "energy_above_hull_meV_per_atom": 0, "magnetic_order": "none"}, "notes_on_the_results": {"notes": ["HSE06 puts the valence top at zone-boundary point k = (0.5, 0, 0), so the holes' masses may differ from these.", "The gap of these bands, 1.09 eV, is well under HSE06's with spin–orbit coupling, 2.05, so their edges may be other states than the real ones, or have other shapes.", "The remaining notes are on the crystal's structure and ground state.", "At its size, the gap in r²SCAN is typically 20 to 40% too narrow, by our tests, and can be under half the real one."]}, "run_times": {"this_property": ["r²SCAN single point with band energies (8 atoms, 80 k-points, bands at 144 k-points): 21 s on 4 vCPUs (Intel Xeon).", "r²SCAN single point with band energies, 4 runs (8 atoms, 80 k-points): from 4 s (bands at 295 k-points) to 9 s (bands at 320 k-points) on 16 vCPUs, summing to 26 s.", "BoltzTraP2, band interpolation and Boltzmann transport (8 atoms, 3 bands, 654 irreducible k-points): 7 s on 4 vCPUs (AMD EPYC).", "Together these used 8.8 vCPU-minutes."]}}